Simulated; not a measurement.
{"material": "amorphous Al₀.₉Er₀.₁O₁.₅ on GaN", "family": "amorphous insulators on GaN and silicon carbide", "design": {"channel": "GaN", "host": "Al", "guest": "Er", "share": 0.1, "nitrogen": 0}, "what": "one periodic stack of amorphous Al₀.₉Er₀.₁O₁.₅ and GaN(0001), with two interfaces", "formula": "Al45Er5Ga120H18N120O84", "method": "Quenched from the melt with the learned potential PET-MAD, and partly relaxed in r²SCAN (our DFT code) with the channel's inner planes held. The barriers use this stack's line-up, HSE06 edges for the channel, and dielectric-dependent PBE0 edges for the vibrating glass. The channel is two mirrored halves, whose backs are capped with hydrogen and face each other across a gap.", "check_against_measurements": {"summary": "Barriers for holes were compared with 18 photoemission values from three groups, mostly of simple oxides on GaN. A change of insulator within one group's values was 0.63 eV off, against 1.03 eV for predicting no change, but among the metal oxides alone it was hardly better than predicting no change. Barriers for electrons failed the same check (1.6 eV off, no better than no change), and oxynitrides, the interface's own dipole and the other properties are unchecked.", "properties": {"barrier for holes": {"bar": "missed, with an error in a change of 0.63 eV, where 0.5 was allowed and predicting no change gives 1.03", "least_change_taken_as_resolved": "0.65 eV"}}, "failed": {"barrier for electrons": "an error in a change of 1.63 eV, against a bar of 0.50 and 1.60 for predicting no change"}}, "known_limit": "Against 12 measured cases on GaN and SiC, ten of this method's conduction edges were within about 0.8 eV, as often high as low. MgO's was about 3 eV too low, and that of an oxide of Al and Ti 1.5 eV too high. So a change in the barrier for electrons between insulators was no better than predicting none. Where our DFT code holds a lanthanide's 4f shell in the core, it uses pslibrary's PAW files with an added f projector. That projector was set by agreement with VASP, so a repeat in VASP isn't wholly independent.", "caveats": ["The learned potential treated Er as Y. DFT has Er with its 4f shell in the core, so the edges leave out any 4f levels.", "By our own rule, a cell is partly crystallised if its cations' strongest Bragg peak is over half a perfect crystal's. Glassy ones have 0.15 to 0.4 of it, and some lie between.", "The hybrid's gaps of these glasses can miss those of real films by about 2 eV either way. Silica's is 9.9 eV against a measured 8.9 (Afanas'ev and Stesmans, 2000), and MgO's barriers on GaN are 2.3 eV for holes and 0.1 for electrons, against a measured 1.2 and 2.8 (Supardan and colleagues, 2019)."], "against_photoemission": "This very pair wasn't compared. In the check's Al₂O₃ on GaN, the insulator's conduction edge over the channel's valence edge is 0.13 eV above the median of 3 series of measurements (whose values span 0.8 eV), and the barrier for holes is within 0.1 eV of the median of 2 series of measurements (whose values span 0.8 eV). This design may miss by another amount.", "quench_ps": 13.8, "partly_crystallised": false, "strongest_bragg_peak_of_the_cations": 0.183, "barriers_ev": {"electrons": 2.3, "holes": 1.696}, "r2scan_gap_at_one_k_point_ev": 1.933, "largest_force_left_ev_angstrom": 0.077, "structure_from_learned_potential": {"lattice_angstrom": [[9.567, 5.524, 0.0], [-9.567, 5.524, 0.0], [0.0, 0.0, 45.651]], "sites_fractional": [["Ga", 0.0003, 0.4976, 0.6122], ["Ga", 0.1668, 0.8323, 0.6152], ["Ga", 0.0092, 0.9981, 0.6136], ["Ga", 0.1757, 0.334, 0.6156], ["Ga", 0.3349, 0.6682, 0.6108], ["Ga", 0.3399, 0.1718, 0.6156], ["Ga", 0.5018, 0.5024, 0.6135], ["Ga", 0.6664, 0.8349, 0.6163], ["Ga", 0.5036, 0.004, 0.6158], ["Ga", 0.6696, 0.3367, 0.6143], ["Ga", 0.8393, 0.6698, 0.6153], ["Ga", 0.8371, 0.1639, 0.6178], ["N", 0.1672, 0.6668, 0.5996], ["N", 0.3354, 0.0009, 0.6023], ["N", 0.1729, 0.1674, 0.6], ["N", 0.3348, 0.5012, 0.5991], ["N", 0.5037, 0.8383, 0.6004], ["N", 0.5037, 0.3375, 0.5998], ["N", 0.6714, 0.671, 0.6022], ["N", 0.8369, 0.9976, 0.6022], ["N", 0.6724, 0.1679, 0.6016], ["N", 0.837, 0.5038, 0.5996], ["N", 0.0028, 0.8306, 0.5995], ["N", 0.0032, 0.3293, 0.6023], ["Ga", 0.1663, 0.6671, 0.5571], ["Ga", 0.3336, 0.0003, 0.5585], ["Ga", 0.168, 0.1669, 0.5577], ["Ga", 0.3329, 0.4991, 0.557], ["Ga", 0.5014, 0.835, 0.5576], ["Ga", 0.5003, 0.3337, 0.5576], ["Ga", 0.6678, 0.6677, 0.5583], ["Ga", 0.8336, 0.9997, 0.5586], ["Ga", 0.668, 0.1669, 0.5585], ["Ga", 0.8334, 0.5008, 0.5574], ["Ga", 0.0002, 0.8325, 0.5574], ["Ga", 0.0002, 0.3316, 0.5584], ["N", 0.0, 0.5, 0.5437], ["N", 0.1667, 0.8333, 0.5437], ["N", 0.0, 0.0, 0.5437], ["N", 0.1667, 0.3333, 0.5437], ["N", 0.3333, 0.6667, 0.5437], ["N", 0.3333, 0.1667, 0.5437], ["N", 0.5, 0.5, 0.5437], ["N", 0.6667, 0.8333, 0.5437], ["N", 0.5, 0.0, 0.5437], ["N", 0.6667, 0.3333, 0.5437], ["N", 0.8333, 0.6667, 0.5437], ["N", 0.8333, 0.1667, 0.5437], ["Ga", 0.0, 0.5, 0.5008], ["Ga", 0.1667, 0.8333, 0.5008], ["Ga", 0.0, 0.0, 0.5008], ["Ga", 0.1667, 0.3333, 0.5008], ["Ga", 0.3333, 0.6667, 0.5008], ["Ga", 0.3333, 0.1667, 0.5008], ["Ga", 0.5, 0.5, 0.5008], ["Ga", 0.6667, 0.8333, 0.5008], ["Ga", 0.5, 0.0, 0.5008], ["Ga", 0.6667, 0.3333, 0.5008], ["Ga", 0.8333, 0.6667, 0.5008], ["Ga", 0.8333, 0.1667, 0.5008], ["N", 0.1667, 0.6667, 0.4868], ["N", 0.3333, 1.0, 0.4868], ["N", 0.1667, 0.1667, 0.4868], ["N", 0.3333, 0.5, 0.4868], ["N", 0.5, 0.8333, 0.4868], ["N", 0.5, 0.3333, 0.4868], ["N", 0.6667, 0.6667, 0.4868], ["N", 0.8333, 1.0, 0.4868], ["N", 0.6667, 0.1667, 0.4868], ["N", 0.8333, 0.5, 0.4868], ["N", 0.0, 0.8333, 0.4868], ["N", 1.0, 0.3333, 0.4868], ["Ga", 0.1667, 0.6667, 0.4439], ["Ga", 0.3333, 1.0, 0.4439], ["Ga", 0.1667, 0.1667, 0.4439], ["Ga", 0.3333, 0.5, 0.4439], ["Ga", 0.5, 0.8333, 0.4439], ["Ga", 0.5, 0.3333, 0.4439], ["Ga", 0.6667, 0.6667, 0.4439], ["Ga", 0.8333, 1.0, 0.4439], ["Ga", 0.6667, 0.1667, 0.4439], ["Ga", 0.8333, 0.5, 0.4439], ["Ga", 0.0, 0.8333, 0.4439], ["Ga", 1.0, 0.3333, 0.4439], ["N", 0.0, 0.5, 0.4299], ["N", 0.1667, 0.8333, 0.4299], ["N", 0.0, 0.0, 0.4299], ["N", 0.1667, 0.3333, 0.4299], ["N", 0.3333, 0.6667, 0.4299], ["N", 0.3333, 0.1667, 0.4299], ["N", 0.5, 0.5, 0.4299], ["N", 0.6667, 0.8333, 0.4299], ["N", 0.5, 0.0, 0.4299], ["N", 0.6667, 0.3333, 0.4299], ["N", 0.8333, 0.6667, 0.4299], ["N", 0.8333, 0.1667, 0.4299], ["Ga", 0.0, 0.5, 0.387], ["Ga", 0.1667, 0.8333, 0.387], ["Ga", 0.0, 0.0, 0.387], ["Ga", 0.1667, 0.3333, 0.387], ["Ga", 0.3333, 0.6667, 0.387], ["Ga", 0.3333, 0.1667, 0.387], ["Ga", 0.5, 0.5, 0.387], ["Ga", 0.6667, 0.8333, 0.387], ["Ga", 0.5, 0.0, 0.387], ["Ga", 0.6667, 0.3333, 0.387], ["Ga", 0.8333, 0.6667, 0.387], ["Ga", 0.8333, 0.1667, 0.387], ["N", 0.1667, 0.6667, 0.373], ["N", 0.3333, 1.0, 0.373], ["N", 0.1667, 0.1667, 0.373], ["N", 0.3333, 0.5, 0.373], ["N", 0.5, 0.8333, 0.373], ["N", 0.5, 0.3333, 0.373], ["N", 0.6667, 0.6667, 0.373], ["N", 0.8333, 1.0, 0.373], ["N", 0.6667, 0.1667, 0.373], ["N", 0.8333, 0.5, 0.373], ["N", 0.0, 0.8333, 0.373], ["N", 1.0, 0.3333, 0.373], ["H", 0.3333, 1.0, 0.3507], ["H", 0.1667, 0.1667, 0.3507], ["H", 0.3333, 0.5, 0.3507], ["H", 0.5, 0.8333, 0.3507], ["H", 0.6667, 0.6667, 0.3507], ["H", 0.6667, 0.1667, 0.3507], ["H", 0.8333, 0.5, 0.3507], ["H", 0.0, 0.8333, 0.3507], ["H", 1.0, 0.3333, 0.3507], ["Ga", 0.9983, 0.5011, 0.9996], ["Ga", 0.1664, 0.8321, 0.0032], ["Ga", 0.0049, 0.0014, 0.0026], ["Ga", 0.1661, 0.3376, 0.9998], ["Ga", 0.3344, 0.6638, 0.9993], ["Ga", 0.3322, 0.1702, 0.0009], ["Ga", 0.5054, 0.4965, 0.9988], ["Ga", 0.6628, 0.8311, 0.001], ["Ga", 0.4967, 0.0033, 0.9991], ["Ga", 0.6723, 0.3375, 0.002], ["Ga", 0.8381, 0.6669, 0.001], ["Ga", 0.8339, 0.1612, 0.9976], ["N", 0.17, 0.6649, 0.0143], ["N", 0.3333, 0.0019, 0.015], ["N", 0.1661, 0.1726, 0.0148], ["N", 0.3377, 0.4986, 0.0132], ["N", 0.4965, 0.8349, 0.0133], ["N", 0.5011, 0.3331, 0.0146], ["N", 0.6676, 0.666, 0.0133], ["N", 0.832, 0.9967, 0.0137], ["N", 0.6693, 0.1642, 0.0124], ["N", 0.8394, 0.5046, 0.0161], ["N", 0.0023, 0.8357, 0.016], ["N", 0.995, 0.3311, 0.013], ["Ga", 0.1672, 0.6658, 0.057], ["Ga", 0.3338, 0.0006, 0.0573], ["Ga", 0.1671, 0.168, 0.0573], ["Ga", 0.3342, 0.4996, 0.0565], ["Ga", 0.4988, 0.8335, 0.0566], ["Ga", 0.5, 0.3337, 0.0571], ["Ga", 0.6668, 0.6661, 0.0566], ["Ga", 0.833, 1.0, 0.0568], ["Ga", 0.6674, 0.1659, 0.0562], ["Ga", 0.835, 0.5011, 0.0577], ["Ga", 0.0001, 0.8335, 0.058], ["Ga", 0.9988, 0.3328, 0.0563], ["N", 0.0, 0.5, 0.0709], ["N", 0.1667, 0.8333, 0.0709], ["N", 0.0, 0.0, 0.0709], ["N", 0.1667, 0.3333, 0.0709], ["N", 0.3333, 0.6667, 0.0709], ["N", 0.3333, 0.1667, 0.0709], ["N", 0.5, 0.5, 0.0709], ["N", 0.6667, 0.8333, 0.0709], ["N", 0.5, 0.0, 0.0709], ["N", 0.6667, 0.3333, 0.0709], ["N", 0.8333, 0.6667, 0.0709], ["N", 0.8333, 0.1667, 0.0709], ["Ga", 0.0, 0.5, 0.1138], ["Ga", 0.1667, 0.8333, 0.1138], ["Ga", 0.0, 0.0, 0.1138], ["Ga", 0.1667, 0.3333, 0.1138], ["Ga", 0.3333, 0.6667, 0.1138], ["Ga", 0.3333, 0.1667, 0.1138], ["Ga", 0.5, 0.5, 0.1138], ["Ga", 0.6667, 0.8333, 0.1138], ["Ga", 0.5, 0.0, 0.1138], ["Ga", 0.6667, 0.3333, 0.1138], ["Ga", 0.8333, 0.6667, 0.1138], ["Ga", 0.8333, 0.1667, 0.1138], ["N", 0.1667, 0.6667, 0.1278], ["N", 0.3333, 1.0, 0.1278], ["N", 0.1667, 0.1667, 0.1278], ["N", 0.3333, 0.5, 0.1278], ["N", 0.5, 0.8333, 0.1278], ["N", 0.5, 0.3333, 0.1278], ["N", 0.6667, 0.6667, 0.1278], ["N", 0.8333, 1.0, 0.1278], ["N", 0.6667, 0.1667, 0.1278], ["N", 0.8333, 0.5, 0.1278], ["N", 0.0, 0.8333, 0.1278], ["N", 1.0, 0.3333, 0.1278], ["Ga", 0.1667, 0.6667, 0.1707], ["Ga", 0.3333, 1.0, 0.1707], ["Ga", 0.1667, 0.1667, 0.1707], ["Ga", 0.3333, 0.5, 0.1707], ["Ga", 0.5, 0.8333, 0.1707], ["Ga", 0.5, 0.3333, 0.1707], ["Ga", 0.6667, 0.6667, 0.1707], ["Ga", 0.8333, 1.0, 0.1707], ["Ga", 0.6667, 0.1667, 0.1707], ["Ga", 0.8333, 0.5, 0.1707], ["Ga", 0.0, 0.8333, 0.1707], ["Ga", 1.0, 0.3333, 0.1707], ["N", 0.0, 0.5, 0.1847], ["N", 0.1667, 0.8333, 0.1847], ["N", 0.0, 0.0, 0.1847], ["N", 0.1667, 0.3333, 0.1847], ["N", 0.3333, 0.6667, 0.1847], ["N", 0.3333, 0.1667, 0.1847], ["N", 0.5, 0.5, 0.1847], ["N", 0.6667, 0.8333, 0.1847], ["N", 0.5, 0.0, 0.1847], ["N", 0.6667, 0.3333, 0.1847], ["N", 0.8333, 0.6667, 0.1847], ["N", 0.8333, 0.1667, 0.1847], ["Ga", 0.0, 0.5, 0.2276], ["Ga", 0.1667, 0.8333, 0.2276], ["Ga", 0.0, 0.0, 0.2276], ["Ga", 0.1667, 0.3333, 0.2276], ["Ga", 0.3333, 0.6667, 0.2276], ["Ga", 0.3333, 0.1667, 0.2276], ["Ga", 0.5, 0.5, 0.2276], ["Ga", 0.6667, 0.8333, 0.2276], ["Ga", 0.5, 0.0, 0.2276], ["Ga", 0.6667, 0.3333, 0.2276], ["Ga", 0.8333, 0.6667, 0.2276], ["Ga", 0.8333, 0.1667, 0.2276], ["N", 0.1667, 0.6667, 0.2416], ["N", 0.3333, 1.0, 0.2416], ["N", 0.1667, 0.1667, 0.2416], ["N", 0.3333, 0.5, 0.2416], ["N", 0.5, 0.8333, 0.2416], ["N", 0.5, 0.3333, 0.2416], ["N", 0.6667, 0.6667, 0.2416], ["N", 0.8333, 1.0, 0.2416], ["N", 0.6667, 0.1667, 0.2416], ["N", 0.8333, 0.5, 0.2416], ["N", 0.0, 0.8333, 0.2416], ["N", 1.0, 0.3333, 0.2416], ["H", 0.3333, 1.0, 0.2639], ["H", 0.1667, 0.1667, 0.2639], ["H", 0.3333, 0.5, 0.2639], ["H", 0.5, 0.8333, 0.2639], ["H", 0.6667, 0.6667, 0.2639], ["H", 0.6667, 0.1667, 0.2639], ["H", 0.8333, 0.5, 0.2639], ["H", 0.0, 0.8333, 0.2639], ["H", 1.0, 0.3333, 0.2639], ["Al", 0.2146, 0.8741, 0.7219], ["Al", 0.648, 0.3885, 0.7169], ["Al", 0.0464, 0.6906, 0.9393], ["O", 0.6445, 0.2074, 0.8048], ["O", 0.5242, 0.4251, 0.7001], ["O", 0.067, 0.2635, 0.7278], ["O", 0.6018, 0.6412, 0.7873], ["O", 0.3824, 0.8213, 0.8035], ["O", 0.5606, 0.0097, 0.7615], ["O", 0.7039, 0.3845, 0.9648], ["O", 0.3385, 0.0149, 0.9109], ["O", 0.4741, 0.5169, 0.6532], ["O", 0.929, 0.5214, 0.7585], ["Al", 0.6619, 0.0565, 0.8113], ["Al", 0.6975, 0.3559, 0.888], ["Al", 0.9936, 0.0817, 0.8752], ["Al", 0.9804, 0.5651, 0.8286], ["O", 0.0519, 0.4595, 0.8153], ["O", 0.8311, 0.1218, 0.6584], ["O", 0.8839, 0.7407, 0.8466], ["Al", 0.379, 0.8769, 0.7662], ["O", 0.8243, 0.245, 0.7533], ["Al", 0.3725, 0.8637, 0.8409], ["Er", 0.7736, 0.7196, 0.8859], ["Al", 0.5015, 0.6506, 0.9432], ["O", 0.533, 0.512, 0.9561], ["O", 0.0087, 0.5479, 0.866], ["O", 0.7165, 0.575, 0.7337], ["Al", 0.6236, 0.8872, 0.74], ["O", 0.2598, 0.2392, 0.7019], ["O", 0.0924, 0.7356, 0.8187], ["O", 0.1324, 0.3393, 0.959], ["O", 0.4769, 0.3645, 0.8141], ["O", 0.6963, 0.3689, 0.6527], ["Al", 0.0278, 0.1678, 0.9446], ["Al", 0.5484, 0.5663, 0.7238], ["Al", 0.7886, 0.3671, 0.7757], ["O", 0.202, 0.3127, 0.6545], ["O", 0.76, 0.2486, 0.8769], ["O", 0.1892, 0.4626, 0.9027], ["O", 0.0778, 0.2492, 0.8566], ["Al", 0.7231, 0.9588, 0.9352], ["O", 0.6265, 0.0115, 0.9115], ["O", 0.6226, 0.8179, 0.9603], ["O", 0.3704, 0.463, 0.8656], ["O", 0.5224, 0.0249, 0.6573], ["Al", 0.1883, 0.4831, 0.7908], ["O", 0.8046, 0.4666, 0.8108], ["O", 0.6146, 0.8271, 0.6579], ["O", 0.7939, 0.9388, 0.756], ["O", 0.8462, 0.1162, 0.9557], ["Al", 0.4417, 0.1087, 0.6789], ["Al", 0.4543, 0.4747, 0.7887], ["O", 0.4637, 0.7473, 0.7569], ["O", 0.0288, 0.9453, 0.8077], ["O", 0.619, 0.6998, 0.8511], ["O", 0.0487, 0.9821, 0.6519], ["O", 0.5605, 0.9965, 0.8474], ["O", 0.4659, 0.0167, 0.9587], ["O", 0.653, 0.7568, 0.7205], ["O", 0.1365, 0.1044, 0.7571], ["O", 0.3313, 0.8147, 0.7284], ["Al", 0.3115, 0.6453, 0.7279], ["O", 0.8347, 0.4706, 0.7045], ["O", 0.324, 0.6691, 0.6519], ["O", 0.3364, 0.7094, 0.8639], ["O", 0.1713, 0.5875, 0.7008], ["O", 0.0015, 0.5101, 0.6536], ["Er", 0.7802, 0.7933, 0.8117], ["Al", 0.5229, 0.0853, 0.9227], ["Al", 0.1654, 0.5997, 0.8832], ["Al", 0.4639, 0.6487, 0.8703], ["O", 0.9334, 0.7958, 0.7568], ["O", 0.285, 0.0008, 0.6963], ["Al", 0.8308, 0.8349, 0.7313], ["Er", 0.0456, 0.137, 0.6828], ["Al", 0.6433, 0.1531, 0.7362], ["O", 0.5776, 0.2035, 0.7049], ["O", 0.8678, 0.6748, 0.657], ["O", 0.6452, 0.8888, 0.8057], ["Al", 0.6316, 0.3419, 0.821], ["O", 0.7212, 0.5131, 0.9065], ["O", 0.1259, 0.3016, 0.7951], ["O", 0.3385, 0.6204, 0.9585], ["O", 0.0767, 0.9823, 0.869], ["O", 0.1484, 0.7958, 0.6556], ["O", 0.6622, 0.0153, 0.7114], ["Al", 0.6617, 0.0017, 0.6728], ["O", 0.9994, 0.7865, 0.9146], ["O", 0.5761, 0.2605, 0.9168], ["Al", 0.6993, 0.0706, 0.8742], ["Al", 0.1657, 0.6499, 0.6666], ["O", 0.8227, 0.8883, 0.921], ["Al", 0.3749, 0.3457, 0.6737], ["Al", 0.2342, 0.2658, 0.7379], ["O", 0.0211, 0.015, 0.9613], ["Al", 0.0938, 0.9411, 0.7727], ["O", 0.3155, 0.1575, 0.9616], ["Al", 0.9377, 0.8545, 0.9412], ["Al", 0.8995, 0.6344, 0.7365], ["Al", 0.4938, 0.7323, 0.7948], ["Al", 0.2112, 0.3295, 0.8843], ["O", 0.1682, 0.8413, 0.9623], ["O", 0.1913, 0.5342, 0.7551], ["O", 0.0405, 0.7478, 0.7101], ["O", 0.4133, 0.5964, 0.7051], ["O", 0.081, 0.1775, 0.9082], ["Al", 0.6226, 0.4231, 0.9383], ["O", 0.532, 0.6763, 0.9064], ["O", 0.598, 0.36, 0.8581], ["Al", 0.2552, 0.0427, 0.8794], ["O", 0.6408, 0.3135, 0.7526], ["Er", 0.9538, 0.1443, 0.7677], ["Er", 0.0015, 0.4242, 0.7252], ["Al", 0.4376, 0.3581, 0.8529], ["Al", 0.465, 0.6589, 0.6688], ["Al", 0.0675, 0.8605, 0.8374], ["O", 0.2718, 0.9431, 0.8511], ["O", 0.8169, 0.0094, 0.8707], ["O", 0.1674, 0.6631, 0.9184], ["Al", 0.2971, 0.0031, 0.949], ["O", 0.8522, 0.1514, 0.8127], ["O", 0.234, 0.9161, 0.7615], ["Al", 0.8445, 0.5058, 0.6666], ["O", 0.3939, 0.418, 0.7526], ["O", 0.9392, 0.914, 0.7011], ["O", 0.0329, 0.5352, 0.96], ["O", 0.3961, 0.2102, 0.6549], ["O", 0.3122, 0.2244, 0.8756], ["Al", 0.0139, 0.8336, 0.6754], ["Al", 0.1698, 0.5176, 0.9398], ["O", 0.884, 0.7008, 0.9623], ["O", 0.3595, 0.5556, 0.8044], ["Al", 0.0132, 0.2858, 0.825]]}, "structure_after_r2scan": {"lattice_angstrom": [[9.567, 5.524, 0.0], [-9.567, 5.524, 0.0], [0.0, 0.0, 45.651]], "sites_fractional": [["Ga", 0.9976, 0.4966, 0.6123], ["Ga", 0.1639, 0.8306, 0.6153], ["Ga", 0.0068, 0.9974, 0.6139], ["Ga", 0.1724, 0.3324, 0.6156], ["Ga", 0.3318, 0.6669, 0.6112], ["Ga", 0.3368, 0.1704, 0.6156], ["Ga", 0.4986, 0.5006, 0.6137], ["Ga", 0.6635, 0.8333, 0.6163], ["Ga", 0.5006, 0.0026, 0.6157], ["Ga", 0.6671, 0.3356, 0.6142], ["Ga", 0.8368, 0.6686, 0.6154], ["Ga", 0.834, 0.1623, 0.6177], ["N", 0.1649, 0.6657, 0.5995], ["N", 0.3327, 0.9997, 0.6023], ["N", 0.1704, 0.1662, 0.6], ["N", 0.3322, 0.5002, 0.5992], ["N", 0.501, 0.8368, 0.6005], ["N", 0.5009, 0.3362, 0.5999], ["N", 0.6687, 0.6695, 0.6023], ["N", 0.8343, 0.9961, 0.6021], ["N", 0.6698, 0.1666, 0.6015], ["N", 0.8349, 0.5031, 0.5994], ["N", 0.0005, 0.8298, 0.5996], ["N", 0.0003, 0.3283, 0.6022], ["Ga", 0.1661, 0.667, 0.5572], ["Ga", 0.3332, 0.0002, 0.5586], ["Ga", 0.1677, 0.1668, 0.5579], ["Ga", 0.3326, 0.4991, 0.5572], ["Ga", 0.501, 0.8348, 0.5577], ["Ga", 0.5, 0.3336, 0.5577], ["Ga", 0.6674, 0.6675, 0.5585], ["Ga", 0.8334, 0.9995, 0.5587], ["Ga", 0.6677, 0.1668, 0.5586], ["Ga", 0.8332, 0.5009, 0.5574], ["Ga", 0.9999, 0.8325, 0.5576], ["Ga", 0.9999, 0.3315, 0.5586], ["N", 0.0, 0.5, 0.5437], ["N", 0.1667, 0.8333, 0.5437], ["N", 0.0, 0.0, 0.5437], ["N", 0.1667, 0.3333, 0.5437], ["N", 0.3333, 0.6667, 0.5437], ["N", 0.3333, 0.1667, 0.5437], ["N", 0.5, 0.5, 0.5437], ["N", 0.6667, 0.8333, 0.5437], ["N", 0.5, 0.0, 0.5437], ["N", 0.6667, 0.3333, 0.5437], ["N", 0.8333, 0.6667, 0.5437], ["N", 0.8333, 0.1667, 0.5437], ["Ga", 0.0, 0.5, 0.5008], ["Ga", 0.1667, 0.8333, 0.5008], ["Ga", 0.0, 0.0, 0.5008], ["Ga", 0.1667, 0.3333, 0.5008], ["Ga", 0.3333, 0.6667, 0.5008], ["Ga", 0.3333, 0.1667, 0.5008], ["Ga", 0.5, 0.5, 0.5008], ["Ga", 0.6667, 0.8333, 0.5008], ["Ga", 0.5, 0.0, 0.5008], ["Ga", 0.6667, 0.3333, 0.5008], ["Ga", 0.8333, 0.6667, 0.5008], ["Ga", 0.8333, 0.1667, 0.5008], ["N", 0.1667, 0.6667, 0.4868], ["N", 0.3333, 1.0, 0.4868], ["N", 0.1667, 0.1667, 0.4868], ["N", 0.3333, 0.5, 0.4868], ["N", 0.5, 0.8333, 0.4868], ["N", 0.5, 0.3333, 0.4868], ["N", 0.6667, 0.6667, 0.4868], ["N", 0.8333, 1.0, 0.4868], ["N", 0.6667, 0.1667, 0.4868], ["N", 0.8333, 0.5, 0.4868], ["N", 0.0, 0.8333, 0.4868], ["N", 1.0, 0.3333, 0.4868], ["Ga", 0.1667, 0.6667, 0.4439], ["Ga", 0.3333, 1.0, 0.4439], ["Ga", 0.1667, 0.1667, 0.4439], ["Ga", 0.3333, 0.5, 0.4439], ["Ga", 0.5, 0.8333, 0.4439], ["Ga", 0.5, 0.3333, 0.4439], ["Ga", 0.6667, 0.6667, 0.4439], ["Ga", 0.8333, 1.0, 0.4439], ["Ga", 0.6667, 0.1667, 0.4439], ["Ga", 0.8333, 0.5, 0.4439], ["Ga", 0.0, 0.8333, 0.4439], ["Ga", 1.0, 0.3333, 0.4439], ["N", 0.0, 0.5, 0.4299], ["N", 0.1667, 0.8333, 0.4299], ["N", 0.0, 0.0, 0.4299], ["N", 0.1667, 0.3333, 0.4299], ["N", 0.3333, 0.6667, 0.4299], ["N", 0.3333, 0.1667, 0.4299], ["N", 0.5, 0.5, 0.4299], ["N", 0.6667, 0.8333, 0.4299], ["N", 0.5, 0.0, 0.4299], ["N", 0.6667, 0.3333, 0.4299], ["N", 0.8333, 0.6667, 0.4299], ["N", 0.8333, 0.1667, 0.4299], ["Ga", 0.0, 0.5, 0.387], ["Ga", 0.1667, 0.8333, 0.387], ["Ga", 0.0, 0.0, 0.387], ["Ga", 0.1667, 0.3333, 0.387], ["Ga", 0.3333, 0.6667, 0.387], ["Ga", 0.3333, 0.1667, 0.387], ["Ga", 0.5, 0.5, 0.387], ["Ga", 0.6667, 0.8333, 0.387], ["Ga", 0.5, 0.0, 0.387], ["Ga", 0.6667, 0.3333, 0.387], ["Ga", 0.8333, 0.6667, 0.387], ["Ga", 0.8333, 0.1667, 0.387], ["N", 0.1667, 0.6667, 0.373], ["N", 0.3333, 1.0, 0.373], ["N", 0.1667, 0.1667, 0.373], ["N", 0.3333, 0.5, 0.373], ["N", 0.5, 0.8333, 0.373], ["N", 0.5, 0.3333, 0.373], ["N", 0.6667, 0.6667, 0.373], ["N", 0.8333, 1.0, 0.373], ["N", 0.6667, 0.1667, 0.373], ["N", 0.8333, 0.5, 0.373], ["N", 0.0, 0.8333, 0.373], ["N", 1.0, 0.3333, 0.373], ["H", 0.3333, 1.0, 0.3507], ["H", 0.1667, 0.1667, 0.3507], ["H", 0.3333, 0.5, 0.3507], ["H", 0.5, 0.8333, 0.3507], ["H", 0.6667, 0.6667, 0.3507], ["H", 0.6667, 0.1667, 0.3507], ["H", 0.8333, 0.5, 0.3507], ["H", 0.0, 0.8333, 0.3507], ["H", 1.0, 0.3333, 0.3507], ["Ga", 0.9963, 0.5006, 0.9994], ["Ga", 0.1652, 0.8319, 0.003], ["Ga", 0.003, 0.0008, 0.002], ["Ga", 0.1641, 0.3371, 0.9993], ["Ga", 0.332, 0.6635, 0.9991], ["Ga", 0.33, 0.1696, 0.0006], ["Ga", 0.5033, 0.4961, 0.9984], ["Ga", 0.6605, 0.831, 0.0006], ["Ga", 0.4948, 0.0035, 0.9986], ["Ga", 0.6707, 0.3383, 0.0013], ["Ga", 0.8364, 0.667, 0.0004], ["Ga", 0.8319, 0.1611, 0.9974], ["N", 0.1683, 0.6645, 0.0142], ["N", 0.3321, 0.0019, 0.0149], ["N", 0.1642, 0.1722, 0.0146], ["N", 0.336, 0.4984, 0.013], ["N", 0.4946, 0.8349, 0.0131], ["N", 0.4993, 0.333, 0.0144], ["N", 0.6658, 0.666, 0.0131], ["N", 0.8302, 0.9964, 0.0135], ["N", 0.6677, 0.1649, 0.0121], ["N", 0.838, 0.5049, 0.0158], ["N", 0.0011, 0.8358, 0.0158], ["N", 0.9935, 0.3308, 0.0129], ["Ga", 0.1669, 0.6658, 0.0569], ["Ga", 0.3337, 0.0006, 0.0571], ["Ga", 0.1668, 0.168, 0.057], ["Ga", 0.3339, 0.4994, 0.0563], ["Ga", 0.4984, 0.8336, 0.0564], ["Ga", 0.4997, 0.3337, 0.0569], ["Ga", 0.6666, 0.6661, 0.0564], ["Ga", 0.8328, 0.9999, 0.0567], ["Ga", 0.6671, 0.1661, 0.056], ["Ga", 0.8348, 0.5013, 0.0575], ["Ga", 0.9998, 0.8335, 0.0577], ["Ga", 0.9986, 0.3329, 0.0562], ["N", 0.0, 0.5, 0.0709], ["N", 0.1667, 0.8333, 0.0709], ["N", 0.0, 0.0, 0.0709], ["N", 0.1667, 0.3333, 0.0709], ["N", 0.3333, 0.6667, 0.0709], ["N", 0.3333, 0.1667, 0.0709], ["N", 0.5, 0.5, 0.0709], ["N", 0.6667, 0.8333, 0.0709], ["N", 0.5, 0.0, 0.0709], ["N", 0.6667, 0.3333, 0.0709], ["N", 0.8333, 0.6667, 0.0709], ["N", 0.8333, 0.1667, 0.0709], ["Ga", 0.0, 0.5, 0.1138], ["Ga", 0.1667, 0.8333, 0.1138], ["Ga", 0.0, 0.0, 0.1138], ["Ga", 0.1667, 0.3333, 0.1138], ["Ga", 0.3333, 0.6667, 0.1138], ["Ga", 0.3333, 0.1667, 0.1138], ["Ga", 0.5, 0.5, 0.1138], ["Ga", 0.6667, 0.8333, 0.1138], ["Ga", 0.5, 0.0, 0.1138], ["Ga", 0.6667, 0.3333, 0.1138], ["Ga", 0.8333, 0.6667, 0.1138], ["Ga", 0.8333, 0.1667, 0.1138], ["N", 0.1667, 0.6667, 0.1278], ["N", 0.3333, 1.0, 0.1278], ["N", 0.1667, 0.1667, 0.1278], ["N", 0.3333, 0.5, 0.1278], ["N", 0.5, 0.8333, 0.1278], ["N", 0.5, 0.3333, 0.1278], ["N", 0.6667, 0.6667, 0.1278], ["N", 0.8333, 1.0, 0.1278], ["N", 0.6667, 0.1667, 0.1278], ["N", 0.8333, 0.5, 0.1278], ["N", 0.0, 0.8333, 0.1278], ["N", 1.0, 0.3333, 0.1278], ["Ga", 0.1667, 0.6667, 0.1707], ["Ga", 0.3333, 1.0, 0.1707], ["Ga", 0.1667, 0.1667, 0.1707], ["Ga", 0.3333, 0.5, 0.1707], ["Ga", 0.5, 0.8333, 0.1707], ["Ga", 0.5, 0.3333, 0.1707], ["Ga", 0.6667, 0.6667, 0.1707], ["Ga", 0.8333, 1.0, 0.1707], ["Ga", 0.6667, 0.1667, 0.1707], ["Ga", 0.8333, 0.5, 0.1707], ["Ga", 0.0, 0.8333, 0.1707], ["Ga", 1.0, 0.3333, 0.1707], ["N", 0.0, 0.5, 0.1847], ["N", 0.1667, 0.8333, 0.1847], ["N", 0.0, 0.0, 0.1847], ["N", 0.1667, 0.3333, 0.1847], ["N", 0.3333, 0.6667, 0.1847], ["N", 0.3333, 0.1667, 0.1847], ["N", 0.5, 0.5, 0.1847], ["N", 0.6667, 0.8333, 0.1847], ["N", 0.5, 0.0, 0.1847], ["N", 0.6667, 0.3333, 0.1847], ["N", 0.8333, 0.6667, 0.1847], ["N", 0.8333, 0.1667, 0.1847], ["Ga", 0.0, 0.5, 0.2276], ["Ga", 0.1667, 0.8333, 0.2276], ["Ga", 0.0, 0.0, 0.2276], ["Ga", 0.1667, 0.3333, 0.2276], ["Ga", 0.3333, 0.6667, 0.2276], ["Ga", 0.3333, 0.1667, 0.2276], ["Ga", 0.5, 0.5, 0.2276], ["Ga", 0.6667, 0.8333, 0.2276], ["Ga", 0.5, 0.0, 0.2276], ["Ga", 0.6667, 0.3333, 0.2276], ["Ga", 0.8333, 0.6667, 0.2276], ["Ga", 0.8333, 0.1667, 0.2276], ["N", 0.1667, 0.6667, 0.2416], ["N", 0.3333, 1.0, 0.2416], ["N", 0.1667, 0.1667, 0.2416], ["N", 0.3333, 0.5, 0.2416], ["N", 0.5, 0.8333, 0.2416], ["N", 0.5, 0.3333, 0.2416], ["N", 0.6667, 0.6667, 0.2416], ["N", 0.8333, 1.0, 0.2416], ["N", 0.6667, 0.1667, 0.2416], ["N", 0.8333, 0.5, 0.2416], ["N", 0.0, 0.8333, 0.2416], ["N", 1.0, 0.3333, 0.2416], ["H", 0.3333, 1.0, 0.2639], ["H", 0.1667, 0.1667, 0.2639], ["H", 0.3333, 0.5, 0.2639], ["H", 0.5, 0.8333, 0.2639], ["H", 0.6667, 0.6667, 0.2639], ["H", 0.6667, 0.1667, 0.2639], ["H", 0.8333, 0.5, 0.2639], ["H", 0.0, 0.8333, 0.2639], ["H", 1.0, 0.3333, 0.2639], ["Al", 0.2058, 0.8729, 0.7222], ["Al", 0.6415, 0.3866, 0.7169], ["Al", 0.0435, 0.693, 0.9391], ["O", 0.6387, 0.2079, 0.8043], ["O", 0.5162, 0.4221, 0.7002], ["O", 0.058, 0.2618, 0.7274], ["O", 0.5953, 0.6417, 0.7879], ["O", 0.3721, 0.8193, 0.8033], ["O", 0.5511, 0.0078, 0.7612], ["O", 0.7006, 0.39, 0.9644], ["O", 0.3351, 0.0163, 0.9104], ["O", 0.4669, 0.5143, 0.6532], ["O", 0.9214, 0.5185, 0.7586], ["Al", 0.6543, 0.0564, 0.8108], ["Al", 0.6918, 0.3572, 0.8875], ["Al", 0.9851, 0.0803, 0.8745], ["Al", 0.9719, 0.5636, 0.8282], ["O", 0.0427, 0.4572, 0.8151], ["O", 0.8258, 0.1185, 0.6581], ["O", 0.8708, 0.7415, 0.8472], ["Al", 0.3693, 0.8767, 0.7663], ["O", 0.8183, 0.2425, 0.7531], ["Al", 0.3656, 0.8639, 0.8408], ["Er", 0.7601, 0.7191, 0.8855], ["Al", 0.4953, 0.6503, 0.943], ["O", 0.5269, 0.5118, 0.9557], ["O", 0.0009, 0.5472, 0.8657], ["O", 0.7082, 0.5689, 0.7337], ["Al", 0.6162, 0.8848, 0.7402], ["O", 0.2508, 0.236, 0.7022], ["O", 0.0785, 0.7345, 0.8183], ["O", 0.1276, 0.3388, 0.9587], ["O", 0.4685, 0.3629, 0.814], ["O", 0.6938, 0.3688, 0.6524], ["Al", 0.0214, 0.168, 0.9441], ["Al", 0.5422, 0.5641, 0.7241], ["Al", 0.7807, 0.3636, 0.7759], ["O", 0.1946, 0.3086, 0.6545], ["O", 0.752, 0.2473, 0.8768], ["O", 0.1811, 0.4613, 0.9023], ["O", 0.0701, 0.2479, 0.856], ["Al", 0.7171, 0.9582, 0.9348], ["O", 0.6216, 0.0112, 0.9111], ["O", 0.6176, 0.8175, 0.96], ["O", 0.3624, 0.4615, 0.8653], ["O", 0.5177, 0.0234, 0.6571], ["Al", 0.1801, 0.4816, 0.7909], ["O", 0.7963, 0.4653, 0.8107], ["O", 0.6093, 0.8251, 0.6577], ["O", 0.788, 0.9412, 0.7557], ["O", 0.8401, 0.1157, 0.9555], ["Al", 0.4366, 0.1068, 0.6789], ["Al", 0.4475, 0.4749, 0.7888], ["O", 0.4564, 0.7449, 0.7567], ["O", 0.013, 0.9414, 0.8075], ["O", 0.6101, 0.7012, 0.8511], ["O", 0.0447, 0.9834, 0.6523], ["O", 0.553, 0.9966, 0.847], ["O", 0.464, 0.0187, 0.9582], ["O", 0.6482, 0.7548, 0.7207], ["O", 0.1254, 0.1021, 0.7571], ["O", 0.3198, 0.8104, 0.7289], ["Al", 0.3042, 0.6427, 0.7283], ["O", 0.8295, 0.4675, 0.7045], ["O", 0.3185, 0.6672, 0.6521], ["O", 0.3287, 0.7083, 0.8636], ["O", 0.1631, 0.5827, 0.7011], ["O", 0.9975, 0.5101, 0.6533], ["Er", 0.7679, 0.7956, 0.8129], ["Al", 0.5193, 0.0872, 0.9221], ["Al", 0.1576, 0.5988, 0.8828], ["Al", 0.4544, 0.6468, 0.8702], ["O", 0.9262, 0.7942, 0.7561], ["O", 0.2806, 0.9974, 0.6962], ["Al", 0.8264, 0.8381, 0.7313], ["Er", 0.0399, 0.1368, 0.6832], ["Al", 0.6366, 0.1515, 0.7361], ["O", 0.5727, 0.2022, 0.7045], ["O", 0.8633, 0.6736, 0.657], ["O", 0.6355, 0.8882, 0.8053], ["Al", 0.6234, 0.3409, 0.8208], ["O", 0.7148, 0.5157, 0.9057], ["O", 0.1171, 0.3002, 0.7945], ["O", 0.3327, 0.6202, 0.9583], ["O", 0.0689, 0.982, 0.8684], ["O", 0.1428, 0.7937, 0.6554], ["O", 0.653, 0.0112, 0.7113], ["Al", 0.6564, 0.9997, 0.6728], ["O", 0.0009, 0.7923, 0.9144], ["O", 0.5716, 0.2628, 0.9167], ["Al", 0.6922, 0.0698, 0.8737], ["Al", 0.1604, 0.6486, 0.6673], ["O", 0.8154, 0.887, 0.9203], ["Al", 0.3673, 0.3425, 0.6741], ["Al", 0.2255, 0.2641, 0.7381], ["O", 0.0148, 0.0149, 0.9609], ["Al", 0.0831, 0.9391, 0.7731], ["O", 0.3105, 0.1559, 0.9614], ["Al", 0.9324, 0.8553, 0.9403], ["Al", 0.8917, 0.632, 0.7367], ["Al", 0.4847, 0.7315, 0.7947], ["Al", 0.2028, 0.3278, 0.884], ["O", 0.1678, 0.8406, 0.9623], ["O", 0.1827, 0.5315, 0.7552], ["O", 0.0327, 0.7464, 0.7098], ["O", 0.4074, 0.5954, 0.7053], ["O", 0.0707, 0.176, 0.9077], ["Al", 0.6178, 0.4249, 0.9376], ["O", 0.524, 0.6745, 0.9061], ["O", 0.5892, 0.3575, 0.8579], ["Al", 0.2465, 0.0404, 0.879], ["O", 0.6345, 0.31, 0.7523], ["Er", 0.9465, 0.1441, 0.7674], ["Er", 0.9952, 0.4237, 0.7262], ["Al", 0.4287, 0.3553, 0.8528], ["Al", 0.4599, 0.657, 0.6691], ["Al", 0.053, 0.8575, 0.8374], ["O", 0.2638, 0.9413, 0.8509], ["O", 0.8086, 0.0076, 0.8695], ["O", 0.1617, 0.6627, 0.918], ["Al", 0.294, 0.0026, 0.9484], ["O", 0.8444, 0.1493, 0.8116], ["O", 0.225, 0.9166, 0.7616], ["Al", 0.8408, 0.5046, 0.6669], ["O", 0.3864, 0.4171, 0.7527], ["O", 0.9346, 0.9166, 0.701], ["O", 0.0285, 0.5354, 0.9597], ["O", 0.3911, 0.2085, 0.6549], ["O", 0.3033, 0.2225, 0.8755], ["Al", 0.0081, 0.8337, 0.6756], ["Al", 0.1641, 0.5179, 0.9392], ["O", 0.8814, 0.7028, 0.9617], ["O", 0.3512, 0.5547, 0.8043], ["Al", 0.0043, 0.283, 0.8245]]}, "definitions": "The barrier for holes is the channel's valence edge less the insulator's, and that for electrons is the insulator's conduction edge less the channel's. By our own rule, the glass's valence edge passes over one filled level for every 20 anions, which in oxides usually puts it 0.2 to 0.7 eV under the highest, and with nitrogen can put it further. Its conduction edge passes over up to as many empty levels that are spread over fewer than ten atoms.", "run_times": ["r²SCAN and HSE06 on the channel's crystal in our DFT code (4 atoms): 11 s on 16 vCPUs (Intel Xeon).", "melt, quench and vibrations of the glass with PET-MAD, 6 runs (120 atoms): 1,157 to 2,822 s each on 4 vCPUs (AMD EPYC, Intel Xeon).", "r²SCAN relaxation of the glass in our DFT code, 6 runs (120 atoms): 134 to 721 s each on 16 vCPUs (AMD EPYC, Intel Xeon).", "levels of the glass in our DFT code, once with HSE06 and twice with dielectric-dependent PBE0, 6 runs (120 atoms): 161 to 387 s each on 16 vCPUs (AMD EPYC, Intel Xeon).", "melt and quench of the insulator on the channel with PET-MAD, 10 runs (302 atoms): 884 to 2,356 s each on 16 vCPUs (AMD EPYC, Intel Xeon).", "r²SCAN relaxation of the stack in our DFT code, 10 runs (392 atoms): 350 to 906 s each on 16 vCPUs (Intel Xeon)."]}